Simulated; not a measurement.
{"formula": "BaWF6", "space_group": "C2/m", "property": "band gap and magnetic moments under pressure", "method": {"name": "r²SCAN+U (U = 3 eV on W), from cells of slightly less and more volume with the shape and atoms relaxed, at 0 K", "program": "dft", "known_error": "In our tests of r²SCAN on nine mostly stiff crystals without moments, the gap's dE/d ln V was on average 1.0 eV from the measured one and its dE/dP 7 meV per GPa, though a soft crystal's error per GPa can be many times that, and those tests say nothing of a magnet's slopes."}, "notes": ["The slopes leave out spin–orbit coupling, which can change them.", "The remaining notes are on the crystal's structure and ground state.", "The gap in r²SCAN+U may be too narrow, but a U on Mo or W can also open a gap in a crystal that is really a metal.", "The magnetic orders were compared without spin–orbit coupling, which is strong on W, and can change which is lowest.", "r²SCAN+U can choose the wrong magnetic order, or give one to a crystal that really has none."], "caution": "Some of these results are doubtful; see the notes after them.", "structure": {"cell": {"a": 7.445, "b": 7.945, "c": 4.639, "beta": 114.5}, "sites": [["Ba", "2a", 0, 0, 0], ["W", "2b", 0, 0.5, 0], ["F", "4i", 0.2211, 0, 0.6411], ["F", "8j", 0.0964, 0.3255, 0.8072]], "relaxed_in": "r²SCAN+U (U = 3 eV on W)", "starting_structure": "a calculated one from the Alexandria database"}, "values": {"gap_slope_with_pressure_meV_per_GPa": -9.2, "gap_slope_with_log_volume_eV": 0.37, "least_direct_gap_slope_with_log_volume_eV": 0.22, "log_moment_slope_with_log_volume": 0.02, "hydrostatic_bulk_modulus_GPa": 39.9}, "ground_state": {"method": "r²SCAN+U", "program": "dft", "energy_above_hull_meV_per_atom": 68, "band_gap_eV": 2.33, "band_gap_with_spin_orbit_eV": 2.34, "magnetic_order": "ferromagnetic", "kind_of_order_is_decided_in_this_method": false}, "notes_on_the_results": {"notes": ["With 2% less and more volume (steps of 0.02 in ln V), and the shape and atoms relaxed, in the same magnetic order, the pressure changes by +0.84 and −0.76 GPa, which is a bulk modulus of 39.9 GPa. Each 1% of volume changes a by 0.36%, b by 0.41% and c by 0.42%, and the angles too.", "The r²SCAN+U gap changes by −7 meV when squeezed and by +8 meV when stretched, so dE/d ln V is 0.37 eV and dE/dP is −9.2 meV per GPa.", "The least direct gap changes by −4 meV when squeezed and by +5 meV when stretched, so its dE/d ln V is 0.22 eV and its dE/dP is −5.6 meV per GPa.", "The integral of the spin density's size, which is 0.26 μB per atom, changes by −0.05% when squeezed and by +0.04% when stretched, so d ln m/d ln V is 0.02. The net moment doesn't change.", "A small strain leads to a lower energy, so the structure may be unstable, and these results are for it with its symmetry kept.", "A slope of under 1 eV in the volume is within the method's error, so even its sign is unsure.", "The remaining notes are on the crystal's structure and ground state.", "The crystal lies 68 meV per atom above another structure of this formula, one built by analogy with a form of BaCrF₆, in space group C2/m too but with its atoms arranged differently.", "The magnetic order is undecided, since the lowest states are too close to rank with confidence.", "The gap depends on the order: in r²SCAN+U and on the same k-points, another state, with opposed spins and no net moment, has a gap that is 0.09 eV wider."]}, "run_times": {"this_property": ["r²SCAN+U relaxation in a fixed cell, 9 runs (8 atoms, 288 k-points, spin-polarised): from 10 s (1 step) to 57 s (4 steps) on 16 vCPUs, summing to 3.4 min.", "r²SCAN+U single point with band energies, 3 runs (8 atoms, 288 k-points, spin-polarised): from 7 s (bands at 73 k-points) to 17 s (bands at 64 k-points) on 16 vCPUs, summing to 35 s.", "Together these used 64 vCPU-minutes."]}}